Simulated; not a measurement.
{"formula": "MgVN2", "space_group": "P2/c", "property": "effective masses", "method": {"name": "r²SCAN without spin–orbit coupling or phonons, as the bare bands' conductivity masses, averaged over each edge's carriers at 300 K", "program": "The DFT code and BoltzTraP2 26.3.1", "known_error": "We have no test on magnets, whose masses depend strongly on the functional."}, "notes": ["A carrier's mass is the harmonic mean over directions.", "The distance to the next band is the least at one k-point, among the states within 0.1 eV of the edge.", "The moments are held in their order, which a real crystal may have lost at 300 K. Another order, even of nearly the same energy, can halve or double a heavy mass.", "The remaining notes are on the crystal's structure and ground state.", "r²SCAN can choose the wrong magnetic order, or give one to a crystal that really has none."], "caution": "Some of these results are doubtful; see the notes after them.", "values": {"electron_mass_mₑ": 1.1, "electron_masses_by_direction_mₑ": {"at 3° from the normal to the ab plane": 0.72, "along b": 1.4, "at 3° from a": 1.7}, "electron_density_of_states_mass_mₑ": 1.8, "effective_density_of_conduction_states_at_300_K_per_cm3": 6.1e+19, "distance_to_the_next_conduction_band_of_its_spin_eV": 0.14, "hole_mass_mₑ": 1.1, "hole_masses_by_direction_mₑ": {"at 4° from c": 0.5, "along b": 2.4, "at 4° from the normal to the bc plane": 3.1}, "hole_density_of_states_mass_mₑ": 1.4, "effective_density_of_valence_states_at_300_K_per_cm3": 4.4e+19, "distance_to_the_next_valence_band_of_its_spin_eV": 0.19}, "structure": {"cell": {"a": 5.277, "b": 2.952, "c": 5.102, "beta": 109.02}, "sites": [["Mg", "2e", 0, 0.2342, 0.25], ["V", "2f", 0.5, 0.6773, 0.25], ["N", "4g", 0.2683, 0.2615, 0.0075]], "relaxed_in": "r²SCAN", "starting_structure": "a calculated one from the Alexandria database"}, "ground_state": {"method": "r²SCAN", "program": "dft", "energy_above_hull_meV_per_atom": 28, "magnetic_order": "antiferromagnetic"}, "notes_on_the_results": {"notes": ["The gap of these bands, 0.15 eV, is well under HSE06's, 1.49, but HSE06 can overstate the gaps of such compounds, so either may be the nearer.", "The real crystal may be a metal, without these band edges.", "The magnetic cell is twice as large as the crystal's primitive cell. That folds the bands, so the next band can be the same one, brought from another wavevector.", "The remaining notes are on the crystal's structure and ground state.", "The crystal's relaxation began in space group R-3m with 4 atoms in the primitive cell, and didn't keep that symmetry.", "The pattern of the opposed spins is in doubt, since the order that was lowest in rougher runs seems to lack a change of structure by which the ground state gained.", "Against the structure on which the magnetic orders were first compared, the lowest one's relaxation shifts atoms by up to 0.21 Å.", "Calculated moments can open a gap as narrow as this crystal's in one that is really a metal, as r²SCAN's do in TaSe₂, though a real gap may also be wider."]}, "run_times": {"this_property": ["r²SCAN single point with band energies, 5 runs (16 atoms, 280 k-points, spin-polarised): from 13 s (bands at 111 k-points) to 30 s (bands at 284 k-points) on 16 vCPUs (AMD EPYC), summing to 1.8 min.", "BoltzTraP2, band interpolation and Boltzmann transport (16 atoms, 8 bands, 607 irreducible k-points): 16 s on 4 vCPUs (AMD EPYC).", "Together these used 30 vCPU-minutes."]}}